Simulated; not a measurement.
{"formula": "Pb2NbO2(SeO3)2Cl", "space_group": "P2_1", "property": "relaxed structure and ground state", "method": {"name": "B3LYP", "program": "dft", "in_general": "The crystal is relaxed with density functional theory in a plane-wave PAW code, using B3LYP, a hybrid functional that was fitted to molecules, with a fifth of exact exchange, with spin. DFT starts from a learned potential's guess (PET-MAD or PET-OMat) where that lies near the starting structure, and from the starting structure too where the guess goes far. A few collinear magnetic orders are tried wherever a moment survives, and the relaxation keeps the starting symmetry unless such an order lowers it. All this is at 0 K, for perfectly ordered crystals, without zero-point energy, spin–orbit coupling, a Hubbard U or long-range dispersion forces. Here r²SCAN relaxes each crystal first and searches its magnetic orders. B3LYP then relaxes it again on a coarser k-mesh, and its energy is corrected to the usual mesh by the change that r²SCAN shows between the two. In HSE06, where we tested it, that leaves an error of about 2 meV per atom in an insulator, and up to 20 in a metal. Where both functionals give a crystal no moments and a gap of over 0.15 eV, and r²SCAN shows that the coarser mesh displaces its structure, that is corrected in the same way.", "caveats": ["Spin–orbit coupling, which is left out, may narrow this gap. In our tests on 186 insulators with lead, pooled over methods from PBE and r²SCAN to hybrids and G₀W₀, it took 0.3 eV off the gap in the median, and up to 1.4."]}, "values": {"volume_Å3_per_atom": 18.14, "density_g_per_cm3": 5.42, "formation_energy_eV_per_atom": -1.539, "band_gap_eV": 4.03, "least_direct_gap_eV": 4.17, "magnetic_order": "none"}, "structure": {"cell": {"a": 9.114, "b": 5.514, "c": 11.018, "beta": 113.46}, "sites": [["Pb", "2a", 0.1835, 0, 0.2046], ["Pb", "2a", 0.3278, 0.4286, 0.529], ["Nb", "2a", 0.3437, 0.4084, 0.9259], ["Se", "2a", 0.1116, 0.908, 0.7868], ["Se", "2a", 0.4766, 0.4239, 0.2652], ["Cl", "2a", 0.1657, 0.916, 0.4582], ["O", "2a", 0.0873, 0.3785, 0.2621], ["O", "2a", 0.1461, 0.1674, 0.8811], ["O", "2a", 0.1737, 0.6847, 0.9071], ["O", "2a", 0.3173, 0.3623, 0.1217], ["O", "2a", 0.3279, 0.4482, 0.7615], ["O", "2a", 0.4245, 0.6751, 0.3277], ["O", "2a", 0.4345, 0.2026, 0.3598], ["O", "2a", 0.4861, 0.13, 0.9765]], "relaxed_in": "B3LYP", "starting_structure": "a measured one from the Crystallography Open Database", "before_relaxation": {"space_group": "P2_1", "cell": {"a": 8.511, "b": 5.415, "c": 10.73, "beta": 111.75}, "sites": [["Pb", "2a", 0.1832, 0, 0.1984], ["Pb", "2a", 0.3039, 0.458, 0.5168], ["Nb", "2a", 0.341, 0.4547, 0.9334], ["Se", "2a", 0.1165, 0.9561, 0.7982], ["Se", "2a", 0.4852, 0.449, 0.2735], ["Cl", "2a", 0.1339, 0.9346, 0.4528], ["O", "2a", 0.0914, 0.4043, 0.267], ["O", "2a", 0.1236, 0.2253, 0.8846], ["O", "2a", 0.174, 0.7423, 0.9293], ["O", "2a", 0.3194, 0.3875, 0.1291], ["O", "2a", 0.3281, 0.5164, 0.7678], ["O", "2a", 0.4209, 0.701, 0.3358], ["O", "2a", 0.44, 0.2256, 0.3682], ["O", "2a", 0.4679, 0.1475, 0.9633]]}}, "measured": ["Measured at an unlisted temperature: a = 8.511 Å, b = 5.415 Å, c = 10.730 Å and β = 111.75° (Cao et al., Chemical Communications, 2013; COD 7109946). The relaxed volume is 10.6% larger. In the measured cell, the relaxed fractional coordinates put every atom within 0.28 Å of its measured place."], "notes_on_the_results": {"notes": ["Relaxed Pb₂NbO₂(SeO₃)₂Cl: space group P2_1, 28 atoms in the primitive cell, 18.14 Å³ per atom, 5.42 g/cm³", "Neighbours: Pb1 has 4 O at 2.44 to 2.74 Å and 1 Cl at 2.90 Å [1 more O at 3.16 Å]. Pb2 has 6 O at 2.52 to 3.02 Å and 2 Cl at 3.02 and 3.14 Å. Nb has 6 O at 1.77 to 2.28 Å [NbO₆ octahedron, uneven bonds, angles 76 to 102°]. Se1 and Se2 have 3 O at 1.68 to 1.74 Å [SeO₃ trigonal pyramid]. Cl has 3 Pb (1 at 2.90, 1 at 3.02 and 1 at 3.14 Å). O1 has 1 Se at 1.68 Å and 2 Pb at 2.44 and 2.90 Å. O2 and O3 have 1 Se at 1.72 to 1.73 Å and 1 Nb at 2.12 to 2.13 Å (Se–O–Nb 126°). O4 has 1 Se at 1.70 Å, 1 Nb at 2.28 Å (Se–O–Nb 119°) and 1 Pb at 2.68 Å. O5 has 1 Nb at 1.77 Å and 1 Pb at 2.56 Å (Nb–O–Pb 170°). O6 and O7 have 1 Se at 1.70 to 1.74 Å and 3 Pb at 2.51 to 3.02 Å. O8 has 2 Nb at 1.93 and 1.94 Å (163° apart). The shortest Nb–Nb distance is 3.83 Å.", "Formation energy: −1.539 eV per atom, from fcc Pb (space group Fm-3m), bcc Nb (space group Im-3m), trigonal Se (space group P3_121), Cl₂ molecules and O₂ molecules.", "Magnetism: no moments.", "r²SCAN had relaxed the crystal to 16.77 Å³ per atom.", "Band gap (B3LYP): 4.03 eV, indirect, from a point near k = (0.02, 0.37, −0.5) to Γ. The least direct gap is 4.17 eV, at the zone-boundary point k = (0, 0, 0.5). Spin–orbit coupling, which is left out, may narrow this gap. In our tests on 186 insulators with lead, pooled over methods from PBE and r²SCAN to hybrids and G₀W₀, it took 0.3 eV off the gap in the median, and up to 1.4. On this structure r²SCAN's gap is 2.82 eV, and its least direct gap is 2.91 eV. Here k is in the reciprocal axes of the conventional cell."]}, "run_times": {"this_calculation": ["The learned potential PET-MAD, first guess at the structure, which DFT may not use (28 atoms): 14 s on 4 vCPUs (AMD EPYC).", "r²SCAN single point, 2 runs (28 atoms): 30 s (24 k-points, spin-polarised) and 40 s (96 k-points) on 16 vCPUs (Intel Xeon).", "r²SCAN single point (28 atoms, 12 k-points): 11 s on 4 vCPUs (AMD EPYC).", "r²SCAN relaxation, 3 runs (28 atoms): from 16 s (24 k-points, 6 steps) to 38 s (96 k-points, 2 steps) on 16 vCPUs, summing to 91 s.", "B3LYP relaxation (28 atoms, 12 k-points, 10 steps): 2.9 min on 16 vCPUs (Intel Xeon).", "r²SCAN single point with band energies, 3 runs (28 atoms, 24 k-points): from 35 s (bands at 36 k-points) to 50 s (bands at 56 k-points) on 16 vCPUs, summing to 2.0 min.", "B3LYP single point with band energies (28 atoms, 24 k-points, bands at 1 k-point): 44 s on 32 vCPUs (AMD EPYC).", "Together these used 2.4 vCPU-hours."]}}